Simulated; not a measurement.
{"step": "C6H6* + O* → cyclo[CCHCHCHCHCH]* + OH*", "abbreviations": {"C6H6": "benzene, C6H6"}, "face": "Ru(10-11)", "about": "Part of a network of reactions for the thermal atomic layer deposition of Ru on itself. The slab was cut from the crystal at rev-vdW-DF2's lattice (a = 2.711, c = 4.276 Å), and is 6.5 Å thick, with its lowest 50% of atoms held. In rev-vdW-DF2 its surface energy is 10% above that of the lowest face that was tried, (0001). In rev-vdW-DF2's tests of this slab with Cl, CO and an adatom, a finer k-mesh than the energies' moved an energy of adsorption by up to 0.02 eV (1.0%), a wider cell (where the site was the same) by 0.008 eV (0.4%), and more held layers by 0.09 eV (4.8%), where the percentages are of those energies' mean size.", "method": "Plane-wave PAW DFT in our DFT code. rev-vdW-DF2 made the structures and vibrations, from starts that learned potentials proposed, and r²SCAN+rVV10, optB88-vdW and RPBE are single points on those structures. optB88-vdW is close kin to rev-vdW-DF2, so their agreement shows little, and RPBE has no dispersion, so it binds large fragments too weakly. A star marks what is adsorbed. Each fragment is alone in its cell on a clean face, where a film that grows is crowded and rough. Energies are electronic, with no zero-point energy unless they say so. The slab is Ru56, with its lowest 28 atoms held, in a cell of 0.93 nm² by 22.5 Å, with a dipole correction. Its k-mesh is 2×2 shifted for structures and 3×3 for energies, which are extrapolated from a Gaussian smearing of 0.2 eV. Each energy had a search for lower electronic states. rev-vdW-DF2's also tested for a magnet, and the other methods have spin only where it found one. Wavenumbers are with the slab held still, so by the reduced mass the stretch of a bond to one of its atoms is too low, by up to about half where that atom is much the lighter. Reactants and products are each at their lowest found, and apart, from runs that aren't among those timed here. Atoms count as bonded within 1.22 times the sum of their covalent radii plus 0.1 Å, and hollows of different stacking aren't told apart.", "search": "The learned potential PET-MAD began 18 scans and 40 guesses with the bonds half made, and refined the lowest, which it also tried at 24 other places. Another learned potential climbed from 32 copies of the lowest tops. DFT tried 3 of the lowest paths, and a lower one may exist. Moves between sites and conformers are taken to be faster than the step. One calculator jumped between all these structures, which is the likely cause of any warning on its trajectory's energy.", "known_errors": ["Against 15 barriers of small molecules on Ru, Rh, Ir and NiAl, derived from measurements (three are those of functionals that match molecular beams, one of them RPBE), the mean absolute error was 0.41 eV (46% of the mean size) in rev-vdW-DF2, 0.50 (55%) in r²SCAN+rVV10, 0.35 (39%) in optB88-vdW and 0.16 (18%) in RPBE. On average rev-vdW-DF2 put the 7 from the gas 0.56 eV (77%) too low, the 5 splittings on the surface 0.29 eV (31%) too low and the 3 recombinations 0.28 eV (22%) too high. In rev-vdW-DF2, 29 differences between them of over 0.2 eV (0.87 on average) were 58% off, and 86% had the right sign. So rev-vdW-DF2 missed our pass mark (0.2 eV and 25%, with differences under 50% off and 85% right in sign). RPBE met it. Trends between faces are barely tested. No measured case had a halogen, a precursor or a large ligand, or was on Mo or a silicide.", "A random 162 steps were searched again on PET-MAD alone, about three times as hard and from another seed. In rev-vdW-DF2 its top was over 0.1 eV lower (about 14% of a typical barrier) in 24, and that much higher in 11. Only 10 of the lower ones were converged saddles that lead to the products, and those were at most 0.5 eV lower.", "As a test of the program alone, VASP made r²SCAN+rVV10 single points on the same structures for 1099 steps of smaller fragments without spin. Its barriers differed from our DFT code's by a mean 0.004 eV (0.6% of their mean size), and by at most 0.03."], "outcome": "The top is a saddle that was converged on DFT's forces, with a negative curvature along its mode. DFT relaxations from its two sides gave the structures before and after it. Those could stop at 0.05 eV/Å, so either may be a shelf and no true minimum.", "top_above_the_reactants_eV": {"rev-vdW-DF2": 1.51, "r²SCAN+rVV10": 1.58, "optB88-vdW": 1.55, "RPBE": 1.59, "range": "0.08 eV, 5% of their mean size (0.07 eV without RPBE)"}, "reaction_energy_eV": {"rev-vdW-DF2": 0.53, "r²SCAN+rVV10": 0.5, "optB88-vdW": 0.54, "RPBE": 0.57, "range": "0.07 eV, 13% of their mean size (0.04 eV without RPBE)", "signs": "agree"}, "rates": {"about": "By transition-state theory, at kT/h over the highest in free energy of the top and the two sides, with no tunnelling, diffusion or count of equivalent paths. Where two fragments meet, a constant is per site, and is to be multiplied by both coverages. The adsorbate's atoms vibrate harmonically on a rigid slab, with imaginary modes and those under 50 cm⁻¹ raised to that, which understates the entropy of what is loosely bound.", "°C": [200, 300, 400], "forward": {"rev-vdW-DF2_zero_point_change_to_the_top_eV": -0.15, "rev-vdW-DF2_prefactor_over_the_top_at_300_°C_per_s": "5.3e+12", "log10_rate_constant_per_s": {"rev-vdW-DF2": [-1.8, 0.8, 2.6], "r²SCAN+rVV10": [-2.6, 0.1, 2.1], "optB88-vdW": [-2.2, 0.5, 2.3], "RPBE": [-2.6, 0.1, 2.1], "range": [0.8, 0.7, 0.5], "range_without_RPBE": [0.8, 0.7, 0.5]}}, "backward": {"rev-vdW-DF2_zero_point_change_to_the_top_eV": -0.13, "rev-vdW-DF2_prefactor_over_the_top_at_300_°C_per_s": "3.2e+12", "log10_rate_constant_per_s": {"rev-vdW-DF2": [3.4, 5.0, 6.1], "r²SCAN+rVV10": [2.3, 4.1, 5.4], "optB88-vdW": [3.1, 4.8, 5.9], "RPBE": [3.0, 4.7, 5.9], "range": [1.1, 0.9, 0.7], "range_without_RPBE": [1.1, 0.9, 0.7]}}}, "in_rev-vdW-DF2": {"apart": {"C6H6*": "C to 1 Ru (×4); C to 2 Ru (×2)", "O*": "O to 3 Ru", "cyclo[CCHCHCHCHCH]*": "C to 2 Ru (×2); C to 1 Ru (×4)", "OH*": "O to 3 Ru"}, "along_the_path": {"before": {"eV_against_the_top_on_the_structures_mesh": -0.91, "parting_C9–H10_Å": 1.09, "forming_H10–O13_Å": 2.3, "bonded": "C to 1 Ru (×3); C to 2 Ru (×3); O to 2 Ru"}, "top": {"eV_against_the_top_on_the_structures_mesh": 0.0, "parting_C9–H10_Å": 1.44, "forming_H10–O13_Å": 1.19, "bonded": "C to 1 Ru (×3); C to 2 Ru (×3); O to 2 Ru"}, "after": {"eV_against_the_top_on_the_structures_mesh": -0.26, "parting_C9–H10_Å": 2.21, "forming_H10–O13_Å": 0.98, "bonded": "C to 1 Ru (×4); C to 2 Ru (×2); O to 2 Ru"}}, "at_the_top": {"bonds_to_the_slab_Å": {"C1–Ru(s)": [2.23], "C3–Ru(s)": [2.17], "C5–Ru(s)": [2.32, 2.36], "C7–Ru(s)": [2.28, 2.44], "C9–Ru(s)": [2.17, 2.24], "C11–Ru(s)": [2.15], "O13–Ru(s)": [2.01, 2.03]}, "own_bonds_Å": {"C1–C3": 1.46, "C3–C5": 1.47, "C5–C7": 1.47, "C7–C9": 1.47, "C1–C11": 1.47, "C9–C11": 1.47, "H10–O13": 1.19}, "bader_charge_e": -1.33, "bader_charges_e": {"C1": -0.12, "C3": -0.12, "C5": -0.17, "C7": -0.15, "C9": -0.39, "C11": -0.11, "O13": -0.93}, "work_function_eV": {"clean": 5.2, "with_it": 4.46}, "d_band_centre_of_the_bonded_atoms_when_clean_eV": -1.38, "largest_move_of_a_slab_atom_Å": 0.1, "wavenumbers_cm-1": "1273i 142 157 190 293 325 342 348 407 446 455 514 535 560 583 746 769 797 822 837 847 899 922 950 1047 1104 1165 1179 1220 1277 1287 1320 1336 1343 2960 2971 2980 3012 3014", "structure_Å": "C1 0.00 0.00 1.98; H2 0.85 0.00 2.68; C3 -0.77 -1.24 1.87; H4 -0.32 -2.13 2.34; C5 -2.23 -1.23 1.78; H6 -2.71 -2.10 2.26; C7 -2.96 0.04 1.83; H8 -3.77 0.09 2.57; C9 -2.19 1.27 1.60; H10 -2.42 2.68 1.71; C11 -0.73 1.26 1.80; H12 -0.26 2.17 2.20; O13 -2.30 3.83 1.43; Ru(s) 1.18 -0.05 0.08; Ru(s) -1.07 -1.45 -0.26; Ru(s) -3.77 -1.43 0.06; Ru(s) -3.75 1.30 0.10; Ru(s) -1.04 1.32 -0.32; Ru(s) -1.11 4.04 -0.20; Ru(s) -3.78 4.04 0.10"}}, "run_times": ["a search for a fragment's poses with the learned potential PET-MAD (68 atoms): 323 s on 16 vCPUs (AMD EPYC).", "a search for a step's saddles with the learned potential PET-MAD (69 atoms): 1,069 s on 16 vCPUs (Intel Xeon).", "rev-vdW-DF2 search for a saddle and its ends in our DFT code, with the learned potential PET-MAD choosing the steps, 2 runs (69 atoms): 437 to 877 s each on 16 vCPUs (AMD EPYC, Intel Xeon).", "rev-vdW-DF2 relaxation of a slab in our DFT code (56 atoms): 27 s on 16 vCPUs (AMD EPYC).", "rev-vdW-DF2 single point on a slab in our DFT code, with a search for lower electronic states, 3 runs (56 to 69 atoms): 19 to 407 s each on 16 vCPUs (AMD EPYC, Intel Xeon).", "r²SCAN+rVV10 single point on a slab in our DFT code, with a search for lower electronic states, 2 runs (56 to 69 atoms): 134 to 203 s each on 16 vCPUs (AMD EPYC, Intel Xeon).", "optB88-vdW single point on a slab in our DFT code, with a search for lower electronic states, 2 runs (56 to 69 atoms): 45 to 55 s each on 16 vCPUs (AMD EPYC, Intel Xeon).", "RPBE single point on a slab in our DFT code, with a search for lower electronic states, 2 runs (56 to 69 atoms): 43 to 65 s each on 16 vCPUs (AMD EPYC, Intel Xeon).", "searches for saddles and their ends with a learned potential, and not DFT (69 atoms): 29 s on one shared H100.", "rev-vdW-DF2 force constants of an adsorbate by finite differences in our DFT code, 3 runs (69 atoms): 303 to 526 s each on 16 vCPUs (AMD EPYC, Intel Xeon)."]}